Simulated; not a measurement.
{"formula": "MgAg4Sb", "space_group": "C2/m", "property": "electric field gradients and quadrupole couplings", "method": {"name": "r²SCAN", "program": "dft", "known_error": "In our tests on 74 crystals, 83 quadrupole couplings of various elements lay typically 10% from the measured ones, and within 25% four times in five, though small ones can be far off."}, "notes": ["The gradients are for atoms at rest. Vzz is the tensor's principal value of largest size. A coupling is the size of eQVzz/h, for the isotope's tabulated quadrupole moment Q (Stone, IAEA, INDC(NDS)-0833, 2021). A site's number counts its element's sites in the structure's order.", "Spin–orbit coupling is left out, which can move the gradients at and beside Sb. In our tests it moved some heavy elements' by next to nothing, and Bi's in Bi₂Se₃ by over half."], "caution": "Some of these results are doubtful; see the notes after them.", "structure": {"cell": {"a": 5.207, "b": 9.094, "c": 5.068, "beta": 107.92}, "sites": [["Mg", "2a", 0, 0, 0], ["Ag", "4g", 0, 0.3228, 0], ["Ag", "4h", 0, 0.1655, 0.5], ["Sb", "2d", 0, 0.5, 0.5]], "relaxed_in": "r²SCAN", "starting_structure": "a calculated one from the Alexandria database"}, "values": {"sites": {"Mg": {"Vzz_1e21_V_per_m2": 0.63, "asymmetry": 0.93, "isotope": "25Mg", "quadrupole_coupling_size_MHz": 3.05, "highest_NQR_line_MHz": 0.817}, "Ag1": {"Vzz_1e21_V_per_m2": 1.68, "asymmetry": 0.71}, "Ag2": {"Vzz_1e21_V_per_m2": -1.5, "asymmetry": 0.61}, "Sb": {"Vzz_1e21_V_per_m2": -12.8, "asymmetry": 0.32, "Vzz_axis": "at 52° to its shortest bond (to Ag)", "isotope": "121Sb", "quadrupole_coupling_size_MHz": 169, "highest_NQR_line_MHz": 49.6}}}, "ground_state": {"method": "r²SCAN", "program": "dft", "energy_above_hull_meV_per_atom": 123, "magnetic_order": "none"}, "notes_on_the_results": {"notes": ["By Löwdin's projections, Sb's p orbital along the axis of Vzz holds 1.45 electrons, and the two across it 1.31 each on average. These counts move charge from anions to cations, so they compare only between sites with like neighbours, and to about 0.03 electron. In our tests an imbalance of under 0.2 electron followed the gradient poorly.", "At Mg, Ag1 and Ag2, a coarser mesh of k-points may change the gradient by up to a quarter, or by 0.04 × 10²¹ V/m² where it is small.", "Where the asymmetry is near 1, Vzz's sign and axis say little."]}, "run_times": {"this_property": ["r²SCAN single point with electric field gradients, 2 runs (6 atoms): 12 s (1,617 k-points) and 21 s (3,402 k-points) on 16 vCPUs (AMD EPYC).", "r²SCAN single point (6 atoms, 768 k-points): 28 s on 4 vCPUs (AMD EPYC).", "Together these used 11 vCPU-minutes."]}}